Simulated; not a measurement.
{"formula": "YbAgSi", "space_group": "P-62m", "property": "plasma frequency and Fermi velocity", "method": {"name": "r²SCAN", "program": "The DFT code and BoltzTraP2 26.3.1", "known_error": "In our tests on 28 metals, its plasma frequencies missed the measured ones by 13% in the median and were mostly too high, most of all in the magnets Fe and FeSn, at 1.7 and 2.6 times the measured."}, "notes": ["BoltzTraP2 interpolated the bands from 640 irreducible k-points. The sums over the Fermi surface are at 300 K, without spin–orbit coupling. The plasma frequency is Drude's, unscreened. All electrons are taken to have one mean free path λ, which isn't calculated. Correlations that make electrons heavier are left out.", "These are the figures of the magnetic order that is given, and can change much with that order.", "The remaining notes are on the crystal's structure and ground state.", "A real form can lie above another if it is made at high pressure or temperature. DFT can also misrank two forms, as r²SCAN puts rutile above anatase, and hcp Co above bcc.", "r²SCAN binds trivalent Yb too weakly, by about 0.6 eV for each Yb atom beyond its usual error, and divalent YbCl₂ by 0.4, in our tests against measurement. It also puts Yb's filled 4f levels too high, which narrows the gap of a compound of divalent Yb or closes it."], "caution": "The crystal's structure or ground state is in some doubt; see the notes after the results.", "values": {"plasma_frequency_eV": 2.77, "rms_fermi_velocity_1e5_m_per_s": 1.65, "resistivity_times_mean_free_path_1e-16_ohm_m2": 17.6, "lowest_plasma_frequency_eV": 2.47, "highest_plasma_frequency_eV": 3.3, "resistivity_times_mean_free_path_along_best_axis_1e-16_ohm_m2": 12.9, "resistivity_times_mean_free_path_along_worst_axis_1e-16_ohm_m2": 21.6, "spin_polarisation_of_current_percent": 36}, "structure": {"cell": {"a": 6.981, "c": 4.219}, "sites": [["Yb", "3f", 0.4232, 0, 0], ["Ag", "3g", 0.7538, 0, 0.5], ["Si", "1a", 0, 0, 0], ["Si", "2d", "1/3", "2/3", 0.5]], "relaxed_in": "r²SCAN", "starting_structure": "a measured one from the Crystallography Open Database"}, "ground_state": {"method": "r²SCAN", "program": "dft", "energy_above_hull_meV_per_atom": 19, "magnetic_order": "ferromagnetic", "kind_of_order_is_decided_in_this_method": false}, "notes_on_the_results": {"notes": ["The plasma frequency is 2.47 eV in the ab plane and 3.30 along c, with a root mean square of 2.77.", "The resistivity times λ is 21.6 × 10⁻¹⁶ Ω m² in the ab plane and 12.9 along c, with a harmonic mean of 17.6.", "The mean plasma frequency is 2.29 eV for the majority spin and 1.57 eV for the minority spin, which add in squares. In these sums the two spins have 0.24 and 1.90 states per eV and atom, with root-mean-square velocities of 4.08 and 0.99 × 10⁵ m/s. With one relaxation time, the current's spin polarisation is 36%, in favour of the majority spin.", "The remaining notes are on the crystal's structure and ground state.", "Another structure of this formula, one built by analogy with a form of YbAgSn, in space group P-6m2, lies 16 meV per atom below the crystal.", "The magnetic order is undecided, since the lowest states are too close to rank with confidence. DFT often gives a metal weak moments that the real one lacks, so this one's may not be real.", "Spin–orbit coupling takes the ground state's density of states at the Fermi level from 1.74 to 2.17 per eV per atom. So large a change may come from a sharp peak, and is then unreliable.", "Spin–orbit coupling takes the ground state's largest spin moment from 0.40 to 0.25 μB."]}, "run_times": {"this_property": ["r²SCAN single point with band energies, 8 runs (9 atoms, 576 k-points, spin-polarised): from 74 s (bands at 48 k-points) to 2.7 min (bands at 252 k-points) on 16 vCPUs (AMD EPYC), summing to 15 min.", "BoltzTraP2, band interpolation and Boltzmann transport, 4 runs (9 atoms, 19 bands): from 11 s (48 irreducible k-points) to 17 s (640 irreducible k-points) on 4 vCPUs (AMD EPYC), summing to 52 s.", "Together these used 4.1 vCPU-hours."]}}